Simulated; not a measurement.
{"property": "capture of carriers at a defect's level", "host": "α-Al₂O₃", "formula": "Al2O3", "space_group": "R-3c", "defect": "F on a site of O next to an interstitial O", "symbol": "F_O–O_i", "level": "(+1/0)", "series": ["Capture at the levels of F_O–O_i in α-Al₂O₃", "Capture at the (+1/0) level of F_O in α-Al₂O₃, alone and with a neighbouring defect", "Capture at the (+1/0) level of O_i in α-Al₂O₃, alone and with a neighbouring defect"], "method": "Every value is calculated by DFT, and not measured, in our plane-wave PAW DFT code. Each is under its method's name: the screened hybrid HSE06; DD-r²SCAN, which is r²SCAN with a share of 1/ε∞ = 0.322 of unscreened exact exchange; the middle-range hybrid HISS; or plain r²SCAN, whose gap is too narrow. The cell has 190 sites, on r²SCAN's lattice, with one mean-value k-point and smooth cutoffs centred on 510 eV (HSE06 and HISS) and 570 eV (DD-r²SCAN and r²SCAN). Each charge's start came from a search of many sites, shapes and spins in r²SCAN and HSE06, on an earlier build. HSE06 relaxed those starts. To find two states that a downhill path joins, one charge's structure is then given the other charge and relaxed. Each method relaxed both states at those spins, and followed each along the line through the minima, with closed shells kept unpolarised. Lower electronic states were searched for at both minima's structures, and not at the other points. The points take a looser SCF tolerance than the default, which moved a test's energy by under 0.2 meV. Where the carrier leaves its orbital on the defect, the difference of the two curves is extended as a straight line. Levels have Kumagai and Oba's correction (Phys. Rev. B 89, 195205), and count from that method's own band edges. The ions beyond the cell are added, as a second vibration that a point charge displaces, to the relaxation energies, Huang–Rhys factors, light, barriers and cross-sections. Cross-sections follow Alkauskas, Yan and Van de Walle (Phys. Rev. B 90, 075202), on each method's anharmonic curves. All take HSE06's electron–phonon coupling with the bands within 26 meV of the edge, uncorrected for the cell's charge, and a point charge's Sommerfeld factor at HSE06's harmonic mean mass. That analysis is by our own code. There is no spin–orbit coupling, dispersion term, vibrational entropy or narrowing of the gap by vibrations.", "lab_check": {"result": "This kind missed most of the marks that were set before it was compared with measurements. Only its levels passed. The figures are HSE06's, mostly for Si, Ge and GaN, and no gate oxide or silicon nitride was checked.", "levels": "Passed in HSE06 and DD-r²SCAN, and missed in the other two. 55 of 57 were found, and missed by 0.13 eV on average (10% of the gap), and by up to 0.67. DD-r²SCAN's missed by 0.13, HISS's by 0.18 and r²SCAN's by 0.28. Differences within a host missed by 0.14 eV, which is 90% of their mean size, though those over 0.2 eV had the right sign in 93% of pairs. The only three in oxides (Ga₂O₃ and ZnO) were all about 0.4 eV too shallow (34 to 71% of their depth). HSE06's gaps of GaN and AlN are 8% too narrow, and the other hybrids' 5 to 16% too wide. Oxides' gaps may be further off.", "relaxation_energies": "Missed. 20 were too large by 0.17 eV on average (53% of the measured mean), as an offset and not a factor, and the other hybrids' were larger still. In GaN about 0.07 eV of that comes from how the measured ones are defined. Changes within a host were good to 28%, and those over 0.1 eV had the right sign in 96% of pairs. Ten phonon energies were 37% too low, largely as they leave out the ions beyond the cell.", "light": "Missed. All 16 energies were too low, by 0.45 eV on average (17%; DD-r²SCAN's missed by 12% and HISS's by 11%) and by up to 1.3 in ZnO, though changes over 0.2 eV within a host all had the right sign. Ten widths in GaN were within 11% on average, but their order was unreliable.", "cross_sections": "Missed badly. 30 of 44 got a value. The 16 that release under three times their relaxation energy were off by a median factor of 10, and by up to 10⁵. The other 14 were off by a median factor of about 6,000, and by up to 10¹⁰ or more, nearly all too low, as were all 7 at attractive centres.", "barriers": "Missed. The cross-sections' own had a value for only 11, which missed by 0.02 eV on average, or as much as their size. Of the 16 classical barriers on the curves, 8 were under 0.1 eV, and the rest were 0.12 to 2.3 eV. So a high barrier or a small cross-section here doesn't show that the real capture is slow."}, "known_error": "A random sample, of 69 levels of 25 defects, was repeated in HSE06 in a cell about twice as large, at one k-point. In gaps over 2 eV the levels moved by 0.3% of the gap on average, the relaxation energies by 1.5% of their mean and the barriers by 5% of theirs. In narrower gaps those were 1.3%, 7% and 27%, the last mostly in a few cases. Cross-sections typically moved under twofold, but at worst by over 10⁵ (in Ge). By the later, fuller set of those repeats, about one in nine distances between the minima, and one in seven Huang–Rhys factors, moved by 10% or more. Searching 26 crossings in all coordinates changed their barriers by about 20% of their mean, and lowered 5 by over 0.1 eV. In a small cell, VASP's HSE06 repeated 172 sums of the two relaxation energies to 0.3% of their mean in the wider gaps, and to 0.5% in the narrower. In one more it ended in another electronic state, and was 55% higher. A barrier that rests on an extended curve is rough. Searching 61 defects again, with three times the random moves, found a lower state at 7 of their 183 stable charges (4%).", "definitions": "Q is the mass-weighted distance along the straight line from the higher charge's minimum (x = 0) to the lower's (x = 1). A charge's relaxation energy is its energy at the other's structure above its own minimum. Its phonon energy is from the cell's curvature along Q about that minimum, and its Huang–Rhys factor counts the phonons in its relaxation. A barrier on the curves is the least classical energy at which the two states meet, with the carrier at its band's edge. Tunnelling or a crossing off the line can make a real activation energy far lower, and a repulsive centre's field adds to it. Marcus's is (released − λ)²/4λ, for the mean relaxation energy λ, where the two are within twofold. A capture is inverted if it releases more than the final charge's relaxation energy. Light's energies are vertical ones, between the level and that band's edge. They're given where they lie in the gap and both charges keep the carrier on the defect, and don't show that it glows. A width is at half height, for a Gaussian. It takes one vibration along the line for all those in the cell, and so is narrower than they would give wherever soft and stiff ones both take part. A cross-section is for direct capture by many phonons alone, into one final structure, and is the coefficient over √(3kT/m), with the density-of-states mass. It leaves out capture through excited or hydrogen-like states, other vibrations, Auger capture and light, so a real one can be far larger. The carrier is taken to be in its band, though many oxides trap holes by themselves. A host's atom between the sites, with an empty site beside it, has sometimes just swung aside by about 1 Å, with its bonds whole. A small v is a vacancy.", "notes_with_values_in_HSE06_unless_they_name_another_method": ["Some of these results are doubtful; see the notes after them."], "band_gap_eV": {"HSE06": 8.11, "DD-r²SCAN": 10.15, "HISS": 9.45, "r²SCAN": 7.15}, "level_above_valence_band_eV": {"HSE06": 3.27, "DD-r²SCAN": 4.23, "HISS": 4.0, "r²SCAN": 2.19}, "distance_between_the_minima_u½Å": {"HSE06": 7.48, "DD-r²SCAN": 7.39, "HISS": 7.46, "r²SCAN": 7.47}, "longest_move_of_an_atom_Å": {"HSE06": 1.27, "DD-r²SCAN": 1.26, "HISS": 1.28, "r²SCAN": 1.25}, "part_of_each_relaxation_energy_from_ions_beyond_the_cell_eV": 0.39, "states": [{"charge": 1, "net_spin_μB": 0, "structure_in_HSE06": "One F lies 0.40 Å from a 4-fold site of O, with 2 Al at 1.80 to 1.91 Å and 1 O at 2.10 Å. One O lies 0.81 Å from a 4-fold site of O, with 1 O at 1.39 Å and 3 Al at 1.80 to 2.22 Å. Those two atoms are 2.10 Å apart. Of the host's other atoms, these have drawn apart: Al–O from 1.97 to 2.68 Å.", "relaxation_energy_eV": {"HSE06": 3.85, "DD-r²SCAN": 4.45, "HISS": 4.62, "r²SCAN": 2.87}, "phonon_energy_meV": {"HSE06": 52, "DD-r²SCAN": 53, "HISS": 54, "r²SCAN": 49}, "Huang_Rhys_factor": {"HSE06": 70.0, "DD-r²SCAN": 80.0, "HISS": 81.0, "r²SCAN": 55.0}}, {"charge": 0, "net_spin_μB": 1, "structure_in_HSE06": "One F lies between the sites, with 1 Al at 1.70 Å and 1 O at 1.83 Å. Of the host's other atoms, these have drawn apart: Al–O from 1.86 to 2.62 Å.", "relaxation_is_a_rough_one_from_an_extended_curve_in": "HSE06, DD-r²SCAN, HISS and r²SCAN", "relaxation_energy_eV": {"HSE06": 5.64, "DD-r²SCAN": 6.02, "HISS": 6.16, "r²SCAN": 5.3}, "phonon_energy_meV": {"HSE06": 35, "DD-r²SCAN": 37, "HISS": 37, "r²SCAN": 34}, "Huang_Rhys_factor": {"HSE06": 150.0, "DD-r²SCAN": 160.0, "HISS": 160.0, "r²SCAN": 150.0}}], "electron_capture": {"reaction": "F_O–O_i(+1) + e⁻ → F_O–O_i(0)", "centre": "attractive", "energy_released_eV": {"HSE06": 4.84, "DD-r²SCAN": 5.92, "HISS": 5.44, "r²SCAN": 4.96}, "barrier_rests_on_an_extended_curve_in": "HSE06, DD-r²SCAN, HISS and r²SCAN", "barrier_on_the_curves_eV": {"HSE06": 0.04, "DD-r²SCAN": 0.0, "HISS": 0.03, "r²SCAN": 0.01}, "Marcus's_barrier_eV": {"HSE06": 0.0, "DD-r²SCAN": 0.02, "HISS": 0.0, "r²SCAN": 0.05}, "doubts_on_the_cross_section": "A value over 1.1e-13 cm² passes what s-wave scattering allows at 300 K, so it only shows that the capture is very fast.", "direct_multiphonon_cross_section_at_300_K_cm²": {"HSE06": 7.2e-14, "DD-r²SCAN": 2.4e-13, "HISS": 9.8e-14, "r²SCAN": 2.2e-13}, "its_range_among_the_hybrids_in_decades": 0.5, "in_HSE06": {"coupling_eV_per_u½Å": 0.027, "coupling_taken_at": "F_O–O_i(0)", "Sommerfeld_factor_at_300_K": 10.0, "coefficient_at_300_K_cm³_per_s": 1.4e-06, "cross_section_cm²": {"150 K": 1.2e-13, "450 K": 5.6e-14}, "its_activation_energy_near_300_K_eV": -0.02}}, "hole_capture": {"reaction": "F_O–O_i(0) + h⁺ → F_O–O_i(+1)", "centre": "neutral", "energy_released_eV": {"HSE06": 3.27, "DD-r²SCAN": 4.23, "HISS": 4.0, "r²SCAN": 2.19}, "barrier_on_the_curves_eV": {"DD-r²SCAN": 0.02}, "Marcus's_barrier_eV": {"HSE06": 0.11, "DD-r²SCAN": 0.05, "HISS": 0.09, "r²SCAN": 0.22}, "doubts_on_the_cross_section": "In HSE06, HISS and r²SCAN the curves cross close to the minimum at which the coupling was taken, where a coupling that is linear in the move vanishes, so the cross-section may be off tenfold or more, mostly by being too small.", "direct_multiphonon_cross_section_at_300_K_cm²": {"HSE06": 3.7e-17, "HISS": 3.7e-17, "r²SCAN": 1.5e-18}, "its_range_among_the_hybrids_in_decades": 0.0, "in_HSE06": {"coupling_eV_per_u½Å": 0.036, "coupling_taken_at": "F_O–O_i(0)", "Sommerfeld_factor_at_300_K": 1.0, "coefficient_at_300_K_cm³_per_s": 3e-10, "cross_section_cm²": {"150 K": 1.1e-17, "450 K": 8.2e-17}, "its_activation_energy_near_300_K_eV": 0.05}}, "agreement_between_methods": {"the_level_lies": {"in the gap's lower half": "HSE06, DD-r²SCAN, HISS and r²SCAN"}, "the_lower_barrier_on_the_curves_is": {"the electron's": "HSE06, HISS and r²SCAN", "neither, within 0.05 eV or both too high": "DD-r²SCAN"}, "the_electron's_capture_is": {"not inverted": "HSE06, DD-r²SCAN, HISS and r²SCAN"}, "the_hole's_capture_is": {"not inverted": "HSE06, DD-r²SCAN, HISS and r²SCAN"}, "range_of_λ_among_the_hybrids_as_percent_of_its_mean": 13}, "atoms_in_HSE06": {"orbital_that_takes_the_carrier": "By Löwdin's projections at x = 0.5 and one k-point, which can make like atoms differ, it has 46% on O1 (mostly p), 37% on O2 (mostly p) and 9% on F1 (mostly p), and 0% on the half of the atoms that is furthest from the defect.", "bonds_and_near_distances_that_change_most_Å_from_+1_to_0": ["O1–Al4 2.660 → 1.839", "O1–O2 1.395 → 2.207", "Al1–O2 2.684 → 2.025", "Al4–F1 1.905 → 2.481", "O1–Al5 2.221 → 2.703", "Al3–O2 2.488 → 2.058"], "columns": "atom | place at x = 0, in Å from the defect's middle | move to x = 1, in Å | moments at x = 0 and 1, in μB | Bader charges likewise", "nearest_atoms": ["O1 | 0.92 -0.52 -0.02 | -1.21 0.37 -0.10 | 0.00 0.63 | -0.93 -1.12", "F1 | -0.92 0.52 0.02 | -0.29 0.80 0.51 | 0.00 0.23 | -0.92 -0.75", "O2 | 2.05 -1.31 -0.21 | -0.30 0.34 0.13 | 0.00 0.05 | -0.87 -1.68", "Al1 | 0.97 0.46 1.50 | 0.01 -0.16 -0.20 | 0.00 0.00 | 2.58 2.59", "Al2 | -1.60 1.86 -0.96 | -0.01 0.08 -0.03 | 0.00 0.00 | 2.60 2.59", "Al3 | 0.93 0.45 -1.57 | 0.02 -0.10 0.13 | 0.00 0.01 | 2.58 2.59", "Al4 | -1.53 -1.08 0.86 | 0.03 -0.05 0.00 | 0.00 0.01 | 2.60 2.59", "Al5 | 0.89 -2.52 -0.97 | 0.05 0.10 0.08 | 0.00 0.01 | 2.60 2.59", "O3 | 1.62 1.69 -0.06 | -0.01 -0.11 0.00 | 0.00 0.00 | -1.71 -1.72"]}, "curves_in_HSE06": {"columns": "x | Q in u½Å | the cell's energy in eV above its own minimum, of F_O–O_i(+1) | of F_O–O_i(0). Brackets mark a point that the curve leaves out, as one charge's electrons are changing their state there or before it, and a dash one that wasn't obtained.", "points": ["-0.33 | -2.45 | 2.618 | (7.539)", "-0.25 | -1.86 | 1.421 | (6.356)", "-0.17 | -1.27 | 0.623 | (5.567)", "-0.10 | -0.72 | 0.187 | (5.134)", "0.00 | 0.00 | 0.000 | (4.886)", "0.10 | 0.75 | 0.161 | 3.919", "0.20 | 1.50 | 0.563 | 2.871", "0.30 | 2.24 | 1.094 | 2.108", "0.40 | 2.99 | 1.658 | 1.562", "0.50 | 3.74 | 2.179 | 1.156", "0.60 | 4.49 | 2.607 | 0.828", "0.70 | 5.23 | 2.919 | 0.537", "0.80 | 5.98 | 3.129 | 0.277", "0.90 | 6.73 | 3.286 | 0.079", "1.00 | 7.48 | 3.459 | 0.000", "1.14 | 8.50 | 3.849 | 0.183", "1.25 | 9.31 | 4.364 | 0.617", "1.36 | 10.19 | (5.192) | 1.411", "1.48 | 11.10 | (6.358) | 2.615"]}, "host_crystal": {"primitive_cell_Å": ["-4.7596 0.0000 0.0000", "2.3798 -4.1219 0.0000", "-2.3798 1.3740 4.3321"], "supercell_matrix": [[-2, -3, -1], [0, 2, -1], [3, 0, -1]], "nearest_image_Å": 12.7, "means_over_directions_in_r²SCAN": {"optical_permittivity": 3.1, "static_permittivity": 10.1, "mean_longitudinal_optical_phonon_meV": 108}, "masses_of_one_band_and_valley_in_HSE06": {"electron": {"density_of_states": 0.38, "harmonic_mean": 0.38}, "hole": {"density_of_states": 2.1, "harmonic_mean": 0.9}}}, "notes_on_the_results": {"notes_with_values_in_HSE06_unless_they_name_another_method": ["At the other charge's structure F_O–O_i(+1) has a lower electronic state than the one whose values are given: by 0.15 eV in HSE06 (net spin 0 μB), 0.27 eV in DD-r²SCAN (net spin 2 μB), 0.18 eV in HISS (net spin 0 μB) and 0.18 eV in r²SCAN (net spin 0 μB).", "In F_O–O_i(0), F has left its site.", "F_O–O_i(0) is never the lowest charge if another defect of the same atoms counts at -1 (a negative U), by at least 0.61 eV: +1 and -1 are equal at 2.66 eV from the valence band's edge.", "In HSE06, DD-r²SCAN, HISS and r²SCAN an atom moves by over 0.6 Å, so one straight vibration describes the change only roughly."]}, "run_times": ["HSE06 relaxation and search for lower electronic states in our DFT code, 3 runs (191 atoms): 18 to 25 s each on one H100.", "HSE06 in our DFT code: both charges' relaxations, the points of both curves, and the searches for lower electronic states (191 atoms): 271 s on one H100.", "HSE06 relaxation of the perfect supercell, and band edges in the primitive cell, in our DFT code (190 atoms): 22 s on one H200.", "HSE06 electron–phonon couplings with the band edges in our DFT code (191 atoms): 74 s on one H100.", "DD-r²SCAN in our DFT code: both charges' relaxations, the points of both curves, and the searches for lower electronic states (191 atoms): 362 s on one H100.", "DD-r²SCAN relaxation of the perfect supercell, and band edges in the primitive cell, in our DFT code (190 atoms): 15 s on one H100.", "HISS in our DFT code: both charges' relaxations, the points of both curves, and the searches for lower electronic states (191 atoms): 315 s on one H100.", "HISS relaxation of the perfect supercell, and band edges in the primitive cell, in our DFT code (190 atoms): 28 s on one H200.", "r²SCAN in our DFT code: both charges' relaxations, the points of both curves, and the searches for lower electronic states (191 atoms): 1,424 s on 32 vCPUs (Intel Xeon Platinum 8259CL).", "r²SCAN relaxation of the perfect supercell, and band edges in the primitive cell, in our DFT code (190 atoms): 20 s on 32 vCPUs (Intel Xeon)."]}